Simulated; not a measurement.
{"formula": "AgSiBO4", "space_group": "I-4", "property": "elastic stiffness", "method": {"name": "r²SCAN, from the stresses under strains of about 1% with the atoms relaxed, at 0 K", "program": "dft", "known_error": "In our tests of r²SCAN on semiconductors and insulators without moments, the bulk modulus was typically 6% from the measured one (167 crystals), and the shear modulus 4%, mostly too high (57)."}, "notes": ["The constants are the independent ones, in Voigt's notation, with x along a and y in the plane of a and b.", "The first three moduli are a polycrystal's, as Hill's means of Reuss's and Voigt's bounds, and they give the sound speeds and the Debye temperature. The hydrostatic bulk modulus is a single crystal's, in the limit of zero pressure. The minimum conductivity is Cahill's estimate of what vibrations alone would carry in the same solid fully disordered, at high temperature, and isn't the crystal's.", "An elastically stable crystal can still have unstable vibrations.", "The remaining notes are on the crystal's structure and ground state.", "r²SCAN puts Cu's and Ag's filled d levels too high, so such a compound's gap is typically 0.8 to 1.5 eV too narrow, and can close."], "structure": {"cell": {"a": 4.757, "c": 6.935}, "sites": [["Ag", "2a", 0, 0, 0], ["Si", "2b", 0, 0, 0.5], ["B", "2c", 0, 0.5, 0.25], ["O", "8g", 0.1022, 0.2649, 0.3692]], "relaxed_in": "r²SCAN", "starting_structure": "a calculated one from the Alexandria database"}, "values": {"bulk_modulus_GPa": 136, "shear_modulus_GPa": 56.9, "young_modulus_GPa": 150, "poisson_ratio": 0.32, "elastically_stable": true, "elastic_constants_GPa": {"C11": 233, "C12": 68.8, "C13": 105, "C33": 198, "C44": 49.8, "C66": 63.1, "C16": -2.5}, "density_g_per_cm3": 4.46, "hydrostatic_bulk_modulus_GPa": 136, "bulk_modulus_bounds_GPa": [136, 136], "shear_modulus_bounds_GPa": [55.7, 58.2], "universal_anisotropy_index": 0.23, "bulk_over_shear_modulus": 2.38, "young_moduli_along_x_y_z_GPa": [176, 176, 125], "linear_compressibilities_along_x_y_z_per_TPa": [2.47, 2.47, 2.43], "longitudinal_sound_speed_km_per_s": 6.89, "transverse_sound_speed_km_per_s": 3.57, "mean_sound_speed_km_per_s": 4.0, "debye_temperature_K": 532, "minimum_lattice_thermal_conductivity_W_per_m_K": 1.6}, "ground_state": {"method": "r²SCAN", "program": "dft", "energy_above_hull_meV_per_atom": 40, "magnetic_order": "none"}, "run_times": {"this_property": ["r²SCAN relaxation in a fixed cell for the elastic constants, 3 runs (7 atoms, 6×6×6 k-mesh): from 7 s (1 step) to 24 s (6 steps) on 4 vCPUs (AMD EPYC), summing to 50 s.", "r²SCAN relaxation in a fixed cell for the elastic constants, 2 runs (7 atoms, 6×6×6 k-mesh, 6 steps): 9 to 11 s each on 16 vCPUs (AMD EPYC).", "Together these used 8.7 vCPU-minutes."]}}